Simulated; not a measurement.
{"formula": "Hf4Cu2Zn5", "space_group": "P2/m", "property": "optical response and colour of a metal", "method": {"name": "r²SCAN", "program": "dft", "known_error": "In our tests on 21 metals, its reflectance near 633 nm missed the measured one by 4 percentage points in the median, but by 19 to 28 in copper, TiN and AuAl₂, and in an earlier test by 38 in VN."}, "notes": ["The spectrum is that of independent particles, without local fields or spin–orbit coupling. The free electrons' damping isn't calculated, but taken as 0.1 eV. The transitions between bands are smeared by 0.1 eV, and their lifetimes, which would smooth peaks and dips, are left out.", "A reflectance is a flat surface's at normal incidence, and the colour is that of its mirror reflection in daylight. They and ε are means over polarisations. The film is free-standing and has that mean ε, and the sunlight is AM1.5G. The sphere is far smaller than the wavelength, and a value for a range is a mean over photon energy.", "The lowest plasmon is taken as the first energy at which ε₁ rises through zero with an ε₂ under 2, or under 5 if that zero is sharp. The strongest peak of energy loss can lie far higher. Over 8 eV ε₁ often grazes zero, so the plasmon can be many eV wide, and another zero could have counted. Its energy hasn't been tested against measurement."], "structure": {"cell": {"a": 6.687, "b": 3.214, "c": 8.624, "beta": 93.81}, "sites": [["Hf", "2m", 0.2414, 0, 0.5589], ["Hf", "2m", 0.3303, 0, 0.1232], ["Cu", "2n", 0.4342, 0.5, 0.3634], ["Zn", "1b", 0, 0.5, 0], ["Zn", "2n", 0.0568, 0.5, 0.3032], ["Zn", "2n", 0.3086, 0.5, 0.8404]], "relaxed_in": "r²SCAN", "starting_structure": "a calculated one from the Alexandria database"}, "values": {"unscreened_plasma_energy_of_free_electrons_eV": 3.29, "least_unscreened_plasma_energy_over_polarisations_eV": 2.4, "polarisation_of_plasmon_and_onset": "in the direction in which the crystal conducts best", "lowest_plasmon_eV": 14.78, "interband_onset_eV": null, "reflectance_percent": {"450 nm": 50, "550 nm": 53, "633 nm": 60, "650 nm": 60}, "permittivity_at_633_nm": {"ε1": -6.1, "ε2": 18}, "interband_ε2": {"0.5 eV": 95, "0.75 eV": 66, "1 eV": 40, "1.25 eV": 28, "1.5 eV": 25, "2 eV": 17, "3 eV": 11, "5 eV": 8.1}, "plasmonic_quality_−ε1/ε2_at_633_nm": 0.34, "colour_CIELAB": {"L*": 79, "a*": 4, "b*": 5, "C*": 6}, "sunlight_absorbed_by_an_opaque_piece_percent": 38, "daylight_through_a_10_nm_film_percent": 29, "width_of_hyperbolic_range_eV": 0.0, "absorption_of_a_small_sphere_in_water_um2_per_um3": {"400 to 700 nm": 19, "700 to 1350 nm": 5.1}, "mean_interband_ε2_from_800_to_2500_nm": 47}, "ground_state": {"method": "r²SCAN", "program": "dft", "energy_above_hull_meV_per_atom": 121, "magnetic_order": "none"}, "notes_on_the_results": {"notes": ["The free electrons' plasma energy is 3.29 eV (4.3 along b, 2.9 at 19° from a and 2.4 at 23° from c). The plasmon is given for light polarised in the direction in which the crystal conducts best. That polarisation's ε₁ first rises through zero at 3.32 eV, but with an ε₂ of 9.7 that is too damped to count as a plasmon. The lowest zero that is sharp, or has little loss, is the plasmon at 14.78 eV.", "For light polarised in the direction in which the crystal conducts best, the ε₂ of the transitions between bands is already over 1 at 0.3 eV, the lowest energy that is looked at, so no onset is given. A clear window, in which it stays under 1 just above the plasmon, is looked for only where the plasmon lies under 5 eV.", "At 633 nm, depending on the polarisation, the reflectance runs from 57 to 63%, a contrast of 6 points.", "The absorption of a small sphere of it in water has no strong, clear peak between 0.5 and 5 eV, but rises to 57 μm² per μm³ by 5 eV. The sphere's plasmon needs ε₁ near −3.5 and a small ε₂.", "From 3.32 eV to 5.64 eV, ε₁ is negative for one polarisation and positive for another, and that is the widest of several such stretches. But to count as hyperbolic it has to be larger in size than ε₂ in both, and no such range is 0.05 eV wide. Within that stretch it comes nearest at 3.95 eV, where ε is −1.4 + 7.8i at 27° from c and 1.6 + 9.0i along b."]}, "run_times": {"this_property": ["r²SCAN single point with independent-particle optics (11 atoms, 320 k-points, 160-point k-mesh for the optics, 180 bands, k·p interpolation between the k-points): 40 s on 16 vCPUs (AMD EPYC)."]}}